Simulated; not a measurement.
{"film": "amorphous In–Ga–Zn oxide (In:Ga:Zn = 2:1:2)", "defect": "an oxygen vacancy", "method": "Plane-wave PAW DFT in VASP 6.6.1, with the potentials In_d, Ga_d_GW, Zn, O and H, at 450 eV, in a periodic amorphous cell of about 72 metal atoms, made self-consistent at the one k-point (¼, ¼, ¼). Each run begins with a rough one in PBEsol, which in a charged cell gives a BRMIX warning, as it starts from neutral atoms. Every run is a single point at a structure that r²SCAN relaxed in our DFT code, in a cell that a learned potential had quenched. A defect's structure is a minimum from a search about one site. It needn't be the lowest there, nor its charge the stable one. The cell has one defect for about 100 O, and a uniform background cancels any charge. Its O are matched to the perfect film's by the least movement, which also names any vacant site, and a distance from the defect is from the nearest of that site and its H. The O K edge is the absorption of X-rays by one O's 1s electron, in the dipole approximation, as the mean of three polarisations. The cell is made self-consistent, without spin, with a whole 1s electron or half of one taken from that O and from the cell, in the meta-GGA r²SCAN or LAK. With that density held, the empty levels are found at four special k-points. A line's energy is its level, plus the cost in total energy of the whole hole in the same functional, plus one constant for each method, which puts crystalline ZnO's highest peak at 537.6 eV, the median of seven published spectra, which span 1.1 eV. Lines are Gaussians, 1 eV wide at half height, and there are no vibrations or excitations of a second electron. Everything is for 528 to 548 eV. The edge is where the cross-section first reaches 0.25 Mb, the mean energy is weighted by it, and a peak is a maximum that stands out by 3% of the highest. An initial-state shift is the depth of r²SCAN's 1s level with no hole, less the mean in the perfect cell. For that, the levels of the half of the atoms that lie furthest from the defect are aligned with the perfect cell's. The O is the hydroxyl's, or at a vacancy the one within 4 Å whose level the vacancy changes most, up or down. It's compared with the O at the same site of the perfect film. A film's spectrum would be the mean over all its O. The initial-state shifts aren't corrected for the charged defect's periodic images or background. In, Ga and Zn count as bonded to O within 2.65, 2.35 and 2.5 Å, and to H within 2.45, 2.2 and 2.25, and H to O within 1.3.", "film's_making": "The film is modelled by 7 cubic, periodic and stoichiometric cells of 161 atoms, with no surface and no hydrogen of their own. A learned potential cooled each from a melt, at 10 K/ps from 1,900 to 700 K, at no pressure. 1 more of this film's cells was dropped for beginning to crystallise. r²SCAN relaxed the cells to zero pressure, though a cube keeps a shear stress of about 1 GPa, and aged them: it put a vacancy (neutral, and +2) or a proton at each O, or a hydride beside each metal atom, relaxed, undid that and relaxed again, and kept any form that was over 0.04 eV lower with no O–O or metal–metal bond. A wider search can still find lower ones. A sputtered or ALD film isn't made so, and its structure may differ.", "known_errors": "At three sites in r²SCAN with a whole hole, a 3×3×3 mesh in place of the four k-points changed the cross-section by 1% on average, and moved the edge and peaks by at most 0.1 eV, though a faint peak can come or go. No larger cell was tried, and no second code has repeated a spectrum.", "lab_check": "Six measured peaks of crystalline β-Ga₂O₃, In₂O₃ and Mg(OH)₂ were compared with our nearest ones. On the scale that we had fixed beforehand, from the highest peaks of ZnO and MgO, r²SCAN's with a whole hole were 1.0 eV off on average, or 30% of the peaks' spacing, which misses our bar of 15%. That matched different peaks of MgO, so after seeing the spectra we set the scale here on ZnO alone. On it the miss is 0.5 eV (15%) with a whole hole in either functional, which is no fresh test. Half a hole does as well on the oxides, but gives no separate first peak in the hydroxide. The heights weren't checked, and we found no measured spectrum of a film like these or of a defect.", "series": "O K edges: oxygen vacancies in amorphous In–Ga–Zn oxide (In:Ga:Zn = 2:1:2)", "cell": {"name": "cell 2, site 106", "atoms_with_no_defect": "In28 Ga14 Zn28 O91", "side_Å": 12.71, "film's_density_g/cm³": 6.03}, "charge": "+2", "metals_about_the_vacant_site_in_the_perfect_film": "Ga2Zn", "atoms_within_4_Å_of_the_defect_or_described_below,_by_their_numbers_in_this_cell,_xyz_in_Å": "the vacant site: 0.00 0.00 0.00; O 101: -1.38 0.91 0.64; Zn 47: -1.90 -0.92 0.29; Ga 38: -0.15 1.36 1.89; Ga 30: 1.66 -1.59 -1.64; O 152: 0.92 0.10 2.72; O 91: -2.40 -0.09 -1.61; O 114: 1.94 -2.25 0.02; O 143: 2.26 0.14 -1.95; O 115: 0.00 -2.06 -2.17; Zn 62: 0.34 -1.75 2.51; O 78: -0.21 2.67 -1.57; In 10: -2.25 1.95 -0.96; O 134: -1.70 -1.39 2.33; O 126: 0.79 2.83 1.45; In 12: 0.91 1.57 -2.97; O 116: -2.42 -2.71 -0.31; Zn 48: 0.80 3.65 -0.30; Zn 58: -1.67 -0.54 -3.38; O 147: -0.08 -3.55 1.80", "O": "atom 91", "is": "the most changed O within 4 Å", "neighbours_(and_how_many_O_each_metal_has)": "Zn at 1.97 Å (4 O), In at 2.13 Å (6 O), Zn at 2.13 Å (4 O), In at 2.15 Å (5 O)", "from_the_defect_Å": 2.89, "in_the_perfect_film": "Zn at 2.02 Å (4 O), Zn at 2.03 Å (4 O), In at 2.19 Å (6 O), In at 2.19 Å (6 O)", "moved_from_there_Å": 0.19, "initial-state_shift_in_r²SCAN_eV": -0.34, "of_which_the_change_from_the_perfect_film_eV": -0.41, "absorption_in_the_perfect_film": {"cross-section_in_Mb_at_every_0.5_eV_from_528_eV": {"r²SCAN, whole hole": "0.00 0.00 0.00 0.00 0.00 0.01 0.04 0.12 0.31 0.58 0.84 1.08 1.24 1.13 0.88 0.68 0.62 0.65 0.67 0.75 0.77 0.66 0.57 0.52 0.46 0.45 0.47 0.47 0.44 0.41 0.38 0.36 0.36 0.35 0.33 0.33 0.33 0.31 0.30 0.31 0.34", "r²SCAN, half a hole": "0.00 0.00 0.00 0.00 0.01 0.03 0.09 0.19 0.33 0.49 0.74 1.07 1.24 1.21 1.03 0.86 0.78 0.77 0.89 1.02 0.92 0.79 0.72 0.65 0.61 0.63 0.61 0.58 0.54 0.50 0.47 0.45 0.43 0.41 0.40 0.40 0.37 0.34 0.33 0.37 0.39", "LAK, whole hole": "0.00 0.00 0.00 0.00 0.00 0.01 0.04 0.14 0.33 0.60 0.87 1.13 1.24 1.06 0.81 0.64 0.60 0.63 0.64 0.70 0.74 0.63 0.54 0.50 0.45 0.44 0.47 0.46 0.43 0.40 0.38 0.36 0.35 0.34 0.32 0.32 0.32 0.30 0.30 0.31 0.33"}, "peaks_in_eV_(and_Mb)": {"r²SCAN, whole hole": "534.0 (1.24), 537.8 (0.78), 541.2 (0.48)", "r²SCAN, half a hole": "534.2 (1.25), 537.5 (1.02)", "LAK, whole hole": "533.9 (1.24), 537.8 (0.74), 541.1 (0.47)"}, "edge_eV": {"r²SCAN, whole hole": 531.87, "r²SCAN, half a hole": 531.73, "LAK, whole hole": 531.82}, "mean_energy_eV": {"r²SCAN, whole hole": 538.24, "r²SCAN, half a hole": 538.44, "LAK, whole hole": 538.2}}, "absorption_with_the_defect": {"cross-section_in_Mb_at_every_0.5_eV_from_528_eV": {"r²SCAN, whole hole": "0.00 0.00 0.00 0.00 0.00 0.02 0.08 0.19 0.36 0.56 0.74 0.88 0.99 0.93 0.72 0.63 0.66 0.69 0.71 0.77 0.83 0.80 0.68 0.62 0.61 0.56 0.51 0.49 0.46 0.45 0.42 0.37 0.36 0.34 0.31 0.30 0.30 0.31 0.32 0.32 0.33", "r²SCAN, half a hole": "0.00 0.00 0.00 0.01 0.03 0.06 0.14 0.23 0.36 0.53 0.73 0.91 1.01 0.94 0.79 0.71 0.74 0.78 0.84 0.92 0.97 0.94 0.86 0.83 0.80 0.72 0.66 0.60 0.59 0.58 0.52 0.48 0.45 0.40 0.37 0.37 0.37 0.37 0.37 0.38 0.36", "LAK, whole hole": "0.00 0.00 0.00 0.00 0.01 0.03 0.09 0.21 0.37 0.57 0.76 0.90 0.97 0.86 0.67 0.62 0.66 0.68 0.70 0.75 0.78 0.74 0.63 0.59 0.59 0.54 0.50 0.48 0.45 0.43 0.39 0.36 0.35 0.34 0.31 0.30 0.30 0.31 0.32 0.32 0.33"}, "peaks_in_eV_(and_Mb)": {"r²SCAN, whole hole": "534.1 (1.00), 538.1 (0.84)", "r²SCAN, half a hole": "534.0 (1.01), 538.1 (0.97)", "LAK, whole hole": "533.9 (0.97), 537.9 (0.78)"}, "edge_eV": {"r²SCAN, whole hole": 531.69, "r²SCAN, half a hole": 531.57, "LAK, whole hole": 531.63}, "mean_energy_eV": {"r²SCAN, whole hole": 538.44, "r²SCAN, half a hole": 538.67, "LAK, whole hole": 538.41}}, "change_from_the_perfect_film_eV": {"edge": {"r²SCAN, whole hole": -0.18, "r²SCAN, half a hole": -0.16, "LAK, whole hole": -0.19}, "mean energy": {"r²SCAN, whole hole": 0.2, "r²SCAN, half a hole": 0.23, "LAK, whole hole": 0.21}}, "run_times": ["r²SCAN ground state, with core levels and field gradients, in VASP, 2 runs (160 to 161 atoms): 579 to 639 s each on 16 vCPUs (AMD EPYC).", "r²SCAN single point with a core hole, and its absorption at that density, in VASP, 2 runs (160 to 161 atoms): 1,875 to 2,047 s each on 16 vCPUs (AMD EPYC).", "r²SCAN single point with half a core hole, and its absorption at that density, in VASP, 2 runs (160 to 161 atoms): 1,724 to 2,840 s each on 16 vCPUs (Intel Xeon).", "LAK single point with a core hole, and its absorption at that density, in VASP, 2 runs (160 to 161 atoms): 2,046 to 2,460 s each on 16 vCPUs (AMD EPYC).", "LAK ground state, with core levels and field gradients, in VASP, 2 runs (160 to 161 atoms): 600 to 685 s each on 16 vCPUs (AMD EPYC, Intel Xeon)."]}